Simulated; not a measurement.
{"formula": "Mn2As", "space_group": "P4/nmm", "property": "Raman spectrum", "method": {"name": "harmonic modes at Γ, from force constants by displacements in r²SCAN", "program": "The DFT code, with our own scripts for the modes and their symmetries", "known_error": "In our tests on 8 metals, half of 23 measured Raman lines were met within 2.1%, but three were 13 to 15% off."}, "notes": ["Only a few kinds of bond are examined in naming a mode's motion, so it may also stretch others.", "The lines' areas aren't calculated.", "Scattering by magnons is left out.", "The k-points can move a metal's low modes far: in our tests a denser mesh raised one by half in one metal, and made a large imaginary one real in another.", "The remaining notes are on the crystal's structure and ground state.", "r²SCAN can give a metal moments that are too large, or that the real one lacks, and can choose the wrong order.", "r²SCAN's large moments on Mn made several metals' volumes over 5% too large in our tests."], "caution": "Some of these results are doubtful; see the notes after them.", "values": {"lines_allowed_by_symmetry": 6, "strongest_line_cm-1": null, "strongest_line_percent_of_area": null, "strongest_line_efficiency_1e-9_per_cm_per_sr": null, "total_efficiency_1e-9_per_cm_per_sr": null, "lines": [{"frequency_cm-1": 93, "symmetry": "Eg", "kinetic_energy_and_motion": "Mn 65%, As 35%"}, {"frequency_cm-1": 142, "symmetry": "A1g", "kinetic_energy_and_motion": "Mn 66%, As 34%"}, {"frequency_cm-1": 155, "symmetry": "Eg", "kinetic_energy_and_motion": "As 51%, Mn 49%; stretches Mn–As"}, {"frequency_cm-1": 180, "symmetry": "B1g", "kinetic_energy_and_motion": "Mn 100%"}, {"frequency_cm-1": 218, "symmetry": "A1g", "kinetic_energy_and_motion": "As 66%, Mn 34%"}, {"frequency_cm-1": 259, "symmetry": "Eg", "kinetic_energy_and_motion": "Mn 86%"}], "optical_modes_by_where_symmetry_allows_them": {"Raman": "2A1g + B1g + 3Eg", "infrared": "2A2u + 2Eu"}}, "structure": {"origin_choice": 2, "cell": {"a": 3.868, "c": 6.292}, "sites": [["Mn", "2a", 0.75, 0.25, 0], ["Mn", "2c", 0.25, 0.25, 0.328], ["As", "2c", 0.25, 0.25, 0.7322]], "relaxed_in": "r²SCAN", "starting_structure": "a measured one from the Crystallography Open Database"}, "ground_state": {"method": "r²SCAN", "program": "dft", "energy_above_hull_meV_per_atom": 0, "magnetic_order": "antiferromagnetic", "kind_of_order_is_decided_in_this_method": false}, "notes_on_the_results": {"notes": ["In r²SCAN the crystal has no gap, so any laser would be in resonance.", "A separate calculation of its harmonic spectrum, by frozen waves, found no imaginary mode at its own wavevectors.", "The remaining notes are on the crystal's structure and ground state.", "Its volume ends 6% larger than in the measured structure from which it began, which is beyond the usual error.", "The magnetic order is undecided, since the lowest states are too close to rank with confidence."]}, "run_times": {"this_property": ["r²SCAN finite-difference Γ-point phonons with their ground state (12 atoms, 486 k-points, spin-polarised): 14 min on 16 vCPUs (Intel Xeon)."]}}